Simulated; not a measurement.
{"subject": "A step of wet etching: the Si–Sb bond of SiH₂(OH)–SbH₂, attacked in water by H₂O₂ with F⁻, as an oxidant, with 3 further water molecules", "context": "The cluster is a free molecule that stands for one site of antimony-doped silicon, with no lattice to hold it. The etchant is met in buffered HF with H₂O₂. Clusters and etchants are crossed systematically, so this needn't be a workable etch, and one step's rate isn't a film's etch rate.", "cluster_smiles": "O[SiH2:1][SbH2:2]", "etchant_smiles": "[OH:3][OH:4].[F-]", "numbered_atoms": "1 is the centre, 2 leaves it, and 3 or an atom like it attacks, and parts from 4. Protons on N, O, S and halogens are free to move, so the names are of the starting forms.", "total_charge": -1, "method": {"search": "A learned potential (OrbMol-v2), with a correction for the solvent that we fitted to DFT, searched at random for the complexes, intermediates and saddles, with protons passing directly or by way of the other molecules. It kept only paths on which the named etchant breaks the named bond, though a water may bind the centre too, and which leave the cluster's other bonds whole. So an attack by another of the molecules, on another bond or on a capping group may be faster. Most of that search ran on a quicker network that we taught to copy the potential, which then refined the lowest. All structures are closed shells, so no path by way of radicals, or of the solid's own electrons and holes, was searched.", "structures_and_vibrations": "B3LYP-D4 in PySCF, in a C-PCM continuum of water with SMD's radii (but at least 2 Å for metals), then converged the lowest candidates, followed each saddle downhill to both its ends by relaxations in short steps, and gave the vibrations, by differences of its forces. Its basis is def2-SVP on H to F, and def2-TZVP on heavier atoms without the main groups' f functions, with diffuse functions on N, chalcogens and halogens. Every structure, vibration and energy here is from DFT or beyond. ", "energies": "Final energies are single points by PySCF, in the def2-TZVPD basis with density fitting, in SMD's continuum of water at 25 °C, with SMD18's radii for Br and I and at least 2 Å for each metal. Elements past Kr have def2's scalar-relativistic core potentials, and there is no other relativity, no spin–orbit coupling and no counterpoise correction. The second continuum is C-PCM, with 1.2 times the van der Waals radii (1.32 Å for H, and at least 2.4 Å for metals) and no surface tensions. The values in a vacuum are on the same structures. There most ions with two or more negative charges don't bind their last electrons, which only the basis holds in. CCSD(T) is a composite estimate of its basis limit in a vacuum, with ωB97M-V's solvation energy added: Hartree–Fock in quadruple zeta, MP2's correlation extrapolated from triple and quadruple zeta (both by PySCF), and Psi4's DLPNO-CCSD(T) less its local MP2 in triple zeta, with its normal cut-offs, but for a tight one on pairs and looser ones on triples. The bases are jun-cc-pV(n+d)Z for H, B to F and Al to Cl, cc-pwCVnZ for the d block, and aug-cc-pwCVnZ less its highest diffuse shell for the heavier p block, with core potentials from Cu on. The d block's outer cores and the heavier p block's d shells are correlated, and other cores are frozen. On 14 small reactions of ours, the local approximation was 0.014 eV (0.6% of their mean size) from canonical CCSD(T) on average, and at most 0.04 eV (3%), and bound every complex a little too weakly.", "charges_and_bond_orders": "Charges, Wiberg's bond orders (both in intrinsic atomic orbitals) and frontier levels are ωB97M-V's in SMD. Atoms are numbered by their lines in that point's own structure, and angles are in degrees.", "free_energies": "A free energy adds to each method's energy the zero-point and thermal terms of a rigid rotor and harmonic oscillator, with Grimme's free-rotor entropy for soft modes, at 1 mol/L. Each state is the lowest arrangement that was found for it, with no symmetry number or entropy of conformers, so values are for one bond. Changes of conformer and of hydrogen bonds, the moves of protons away from an intermediate's centre or within the reactants' and products' complexes, and a metal's uptake of water are all taken to be fast.", "barriers_and_rates": "The barrier is the largest rise in free energy along the path, from the separate reactants, their complex, or any intermediate that is reached before that rise's top. B3LYP-D4, with estimated thermal terms, judges which minima off the path are so reached. But where such a minimum seemed deep enough to raise the barrier, and its way in lay within about 30 kJ/mol of that top, ωB97M-V at 25 °C settles it for all methods. Every method's barrier is along the path that is lowest by ωB97M-V, which needn't be its own lowest. Rates are Eyring's, with no tunnelling or recrossing. The continuum is that of pure water at 25 °C at every temperature, which is a rough stand-in for a hot or concentrated bath, and its own entropy is counted in the energy. Bringing molecules together costs a gas's entropy here, so a barrier from the separate reactants probably grows too fast with temperature, by roughly 15 kJ/mol in 100 K, and these rates give no reliable activation energy."}, "known_errors": "These calculations missed their check against measurements, in every method. On 31 measured rates of molecules in water, ωB97M-V's barriers are 13 kJ/mol (17%) off on average, which is over a hundredfold in rate. It orders 49 of 53 clearly different pairs of molecules' rates rightly, but its differences are about as far off as the measured ones are large. Against 19 etch rates of Si, Ge and their compounds, each taken as one site's barrier, it's 27 kJ/mol (30%) off, and orders only 16 of 21 clear pairs rightly, so it doesn't predict selectivities. Its 22 activation energies are 30 kJ/mol (51%) too low on average. No molecule tested an oxidation, fluoride's attack on Si, or any bond of Si or Ge but Si–O, and nothing tested HfO₂, ZrO₂, a low-k film or any III–V compound but AlN. In our oxidations by peroxides, ωB97M-V is on average 14 kJ/mol (about 12% of the barrier) above CCSD(T) at 100 highest saddles whose O–O is over 1.7 Å, by up to 49, but on average level with it at 292 shorter ones. So a barrier with a long O–O is probably too high, and its choice between two mechanisms with unlike O–O lengths is unreliable. The products' complex is the lowest oxidised form that was found, which may lie further steps beyond the last saddle. In our own tests, three new searches in place of the one, with an earlier and less thorough way of following them up, moved 102 barriers by 4 kJ/mol (6%) on average, 13 of them by over 10, and by at most 26. Converging and vibrating the structures again in a triple-zeta basis on every atom moved 21 smaller cases' barriers by 1.2 kJ/mol (1.4%) on average, and by at most 4. The forces leave out the grid's response. Adding it, on a finer grid, moved 34 structures' free energies by 0.3 kJ/mol on average (0.4% of a typical barrier), and by at most 3.", "separate_reactants": {"about": "The zero of every level is the cluster alone at 1 mol/L, and the etchant together with its waters at 1 mol/L, each in the continuum. That leaves out the coming together of F⁻ and H₂O₂ from a dilute bath, whose free energy is −6 kJ/mol by ωB97M-V at 1 mol/L, from three waters round each. The etchant's waters are arranged as in a further search, for forms with fewer hydrogen bonds, whose softer vibrations lower the free energy. ", "cluster": {"centre": "Si2", "centre's_charge": 0.86, "centre's_neighbours": [{"atoms": "Si2–Sb3", "group": "SbH₂, which leaves", "length_ang": 2.596, "bond_order": 0.99, "charge": 0.19}, {"atoms": "Si2–O1", "group": "OH", "length_ang": 1.67, "bond_order": 0.74, "charge": -0.91, "hydrogen_bonds_accepted": 0, "angle_from_the_leaving_atom": 115}, {"atoms": "Si2–H5", "group": "H", "length_ang": 1.489, "bond_order": 0.9, "charge": -0.18, "angle_from_the_leaving_atom": 109}, {"atoms": "Si2–H6", "group": "H", "length_ang": 1.483, "bond_order": 0.92, "charge": -0.16, "angle_from_the_leaving_atom": 111}], "highest_filled_eV": -8.729, "lowest_empty_eV": 1.001}, "etchant_with_its_waters": {"molecules": "H₂O₂ + F⁻ + 3 H₂O", "highest_filled_eV": -10.671, "imaginary_modes_counted_as_real_per_cm": ["10i"]}}, "mechanism": "oxidation in several steps", "lowest_path_found": [{"point": "the reactants' complex", "molecules": "SbSiH₅O + H₂O₂ + F⁻ + 3 H₂O", "free_energy_at_25_C_kJ_per_mol": {"ωB97M-V": 24.0, "PBE0-D3(BJ)": 18.3, "r²SCAN-D4": 16.2, "LC-ωPBE-D3(BJ)": 26.5, "ωB97M-V in C-PCM": 27.5}, "energy_without_thermal_terms_by_ωB97M-V_kJ_per_mol": -50.5, "centre": "Si2", "centre's_charge": 0.85, "centre's_neighbours": [{"atoms": "Si2–Sb3", "group": "SbH₂, which leaves", "length_ang": 2.604, "bond_order": 0.97, "charge": 0.17}, {"atoms": "Si2–O1", "group": "OH", "length_ang": 1.663, "bond_order": 0.74, "charge": -0.91, "hydrogen_bonds_accepted": 1, "angle_from_the_leaving_atom": 111}, {"atoms": "Si2–H11", "group": "H", "length_ang": 1.485, "bond_order": 0.93, "charge": -0.16, "angle_from_the_leaving_atom": 109}, {"atoms": "Si2–H12", "group": "H", "length_ang": 1.488, "bond_order": 0.9, "charge": -0.17, "angle_from_the_leaving_atom": 112}], "imaginary_modes_counted_as_real_per_cm": ["104i", "3i"]}, {"point": "saddle 1", "what": "Between the two ends of its descents, Si2–O5 forms and H16 moves from O5 to F6.", "unstable_mode_per_cm": "73i", "that_mode_mostly_changes": ["Si2–O5", "O5–H16", "F6–H16"], "free_energy_at_25_C_kJ_per_mol": {"ωB97M-V": 64.8, "PBE0-D3(BJ)": 62.1, "r²SCAN-D4": 58.6, "LC-ωPBE-D3(BJ)": 66.5, "ωB97M-V in C-PCM": 63.7}, "energy_without_thermal_terms_by_ωB97M-V_kJ_per_mol": -2.9, "centre": "Si2", "centre's_charge": 0.86, "centre's_neighbours": [{"atoms": "Si2–Sb3", "group": "SbH₂, which leaves", "length_ang": 2.612, "bond_order": 0.95, "charge": 0.14}, {"atoms": "Si2–O1", "group": "OH", "length_ang": 1.744, "bond_order": 0.59, "charge": -0.91, "hydrogen_bonds_accepted": 1, "angle_from_the_leaving_atom": 98}, {"atoms": "Si2–O5", "group": "O(O)", "length_ang": 2.145, "bond_order": 0.28, "charge": -0.43, "hydrogen_bonds_accepted": 2, "angle_from_the_leaving_atom": 86}, {"atoms": "Si2–H11", "group": "H", "length_ang": 1.482, "bond_order": 0.89, "charge": -0.18, "angle_from_the_leaving_atom": 115}, {"atoms": "Si2–H12", "group": "H", "length_ang": 1.484, "bond_order": 0.9, "charge": -0.18, "angle_from_the_leaving_atom": 120}], "other_changing_bonds": [{"atoms": "O5–H16", "length_ang": 1.249, "bond_order": 0.38}, {"atoms": "F6–H16", "length_ang": 1.105, "bond_order": 0.45}]}, {"point": "intermediate 1", "what": "an adduct", "molecules": "SbSiH₆O₃⁻ + HF + 3 H₂O", "free_energy_at_25_C_kJ_per_mol": {"ωB97M-V": 60.1, "PBE0-D3(BJ)": 56.1, "r²SCAN-D4": 48.3, "LC-ωPBE-D3(BJ)": 68.8, "ωB97M-V in C-PCM": 38.2}, "energy_without_thermal_terms_by_ωB97M-V_kJ_per_mol": -14.2, "centre": "Si2", "centre's_charge": 1.06, "centre's_neighbours": [{"atoms": "Si2–Sb3", "group": "SbH₂, which leaves", "length_ang": 2.797, "bond_order": 0.7, "charge": -0.15}, {"atoms": "Si2–O1", "group": "OH", "length_ang": 1.695, "bond_order": 0.68, "charge": -0.87, "hydrogen_bonds_accepted": 1, "angle_from_the_leaving_atom": 94}, {"atoms": "Si2–O5", "group": "O(O)", "length_ang": 1.841, "bond_order": 0.43, "charge": -0.49, "hydrogen_bonds_accepted": 1, "angle_from_the_leaving_atom": 173}, {"atoms": "Si2–H11", "group": "H", "length_ang": 1.486, "bond_order": 0.86, "charge": -0.21, "angle_from_the_leaving_atom": 91}, {"atoms": "Si2–H12", "group": "H", "length_ang": 1.49, "bond_order": 0.84, "charge": -0.21, "angle_from_the_leaving_atom": 89}]}, {"point": "saddle 2", "what": "Between the two ends of its descents, Si2–Sb3 breaks.", "unstable_mode_per_cm": "30i", "that_mode_mostly_changes": ["Si2–Sb3"], "free_energy_at_25_C_kJ_per_mol": {"ωB97M-V": 70.3, "PBE0-D3(BJ)": 75.9, "r²SCAN-D4": 68.5, "LC-ωPBE-D3(BJ)": 87.3, "ωB97M-V in C-PCM": 49.8}, "energy_without_thermal_terms_by_ωB97M-V_kJ_per_mol": -1.0, "centre": "Si2", "centre's_charge": 1.35, "centre's_neighbours": [{"atoms": "Si2–Sb3", "group": "SbH₂, which leaves", "length_ang": 3.753, "bond_order": 0.12, "charge": -0.56}, {"atoms": "Si2–O1", "group": "OH", "length_ang": 1.648, "bond_order": 0.74, "charge": -0.9, "hydrogen_bonds_accepted": 1, "angle_from_the_leaving_atom": 69}, {"atoms": "Si2–O4", "group": "O(O)", "length_ang": 1.713, "bond_order": 0.61, "charge": -0.52, "hydrogen_bonds_accepted": 2, "angle_from_the_leaving_atom": 167}, {"atoms": "Si2–H11", "group": "H", "length_ang": 1.474, "bond_order": 0.88, "charge": -0.19, "angle_from_the_leaving_atom": 80}, {"atoms": "Si2–H12", "group": "H", "length_ang": 1.474, "bond_order": 0.87, "charge": -0.19, "angle_from_the_leaving_atom": 79}]}, {"point": "intermediate 2", "what": "an intermediate with the bond broken and a new group on the centre", "molecules": "SiH₄O₃ + SbH₂⁻ + HF + 3 H₂O", "free_energy_at_25_C_kJ_per_mol": {"ωB97M-V": 42.8, "PBE0-D3(BJ)": 42.1, "r²SCAN-D4": 36.2, "LC-ωPBE-D3(BJ)": 55.3, "ωB97M-V in C-PCM": 21.2}, "energy_without_thermal_terms_by_ωB97M-V_kJ_per_mol": -28.7, "centre": "Si2", "centre's_charge": 1.38, "centre's_neighbours": [{"atoms": "Si2–Sb3", "group": "SbH₂, which leaves", "length_ang": 4.092, "bond_order": 0, "charge": -0.54}, {"atoms": "Si2–O1", "group": "OH", "length_ang": 1.629, "bond_order": 0.82, "charge": -0.93, "hydrogen_bonds_accepted": 0, "angle_from_the_leaving_atom": 98}, {"atoms": "Si2–O5", "group": "O(O)", "length_ang": 1.702, "bond_order": 0.62, "charge": -0.55, "hydrogen_bonds_accepted": 1, "angle_from_the_leaving_atom": 65}, {"atoms": "Si2–H11", "group": "H", "length_ang": 1.475, "bond_order": 0.89, "charge": -0.18, "angle_from_the_leaving_atom": 153}, {"atoms": "Si2–H12", "group": "H", "length_ang": 1.477, "bond_order": 0.87, "charge": -0.2, "angle_from_the_leaving_atom": 51}]}, {"point": "saddle 3", "what": "Between the two ends of its descents, Sb3–O4 forms, O4–O5 breaks, H15 moves from O9 to O8, H18 moves from F6 to O9 and H20 moves from O8 to O5.", "unstable_mode_per_cm": "595i", "that_mode_mostly_changes": ["O4–O5", "Sb3–O4"], "free_energy_at_25_C_kJ_per_mol": {"ωB97M-V": 85.5, "PBE0-D3(BJ)": 81.1, "r²SCAN-D4": 46.6, "LC-ωPBE-D3(BJ)": 113.1, "ωB97M-V in C-PCM": 68.7}, "energy_without_thermal_terms_by_ωB97M-V_kJ_per_mol": 20.0, "centre": "Si2", "centre's_charge": 1.35, "centre's_neighbours": [{"atoms": "Si2–Sb3", "group": "SbH₂, which leaves", "length_ang": 3.762, "bond_order": 0.05, "charge": -0.52}, {"atoms": "Si2–O1", "group": "OH", "length_ang": 1.641, "bond_order": 0.79, "charge": -0.93, "hydrogen_bonds_accepted": 0, "angle_from_the_leaving_atom": 119}, {"atoms": "Si2–O4", "group": "O(O)", "length_ang": 1.692, "bond_order": 0.67, "charge": -0.56, "hydrogen_bonds_accepted": 0, "angle_from_the_leaving_atom": 60}, {"atoms": "Si2–H11", "group": "H", "length_ang": 1.475, "bond_order": 0.89, "charge": -0.19, "angle_from_the_leaving_atom": 135}, {"atoms": "Si2–H12", "group": "H", "length_ang": 1.478, "bond_order": 0.86, "charge": -0.19, "angle_from_the_leaving_atom": 48}], "other_changing_bonds": [{"atoms": "Sb3–O4", "length_ang": 3.267, "bond_order": 0.07}, {"atoms": "O4–O5", "length_ang": 1.628, "bond_order": 0.91}, {"atoms": "F6–H18", "length_ang": 1.06, "bond_order": 0.49}, {"atoms": "O9–H18", "length_ang": 1.318, "bond_order": 0.33}]}, {"point": "the products' complex", "molecules": "SbSiH₅O₂ + F⁻ + 4 H₂O", "free_energy_at_25_C_kJ_per_mol": {"ωB97M-V": -392.8, "PBE0-D3(BJ)": -377.1, "r²SCAN-D4": -391.0, "LC-ωPBE-D3(BJ)": -384.3, "ωB97M-V in C-PCM": -388.6}, "energy_without_thermal_terms_by_ωB97M-V_kJ_per_mol": -474.3, "centre": "Si2", "centre's_charge": 1.35, "centre's_neighbours": [{"atoms": "Si2–Sb3", "group": "SbH₂(O), which leaves", "length_ang": 3.375, "bond_order": 0, "charge": 0.82}, {"atoms": "Si2–O1", "group": "OH", "length_ang": 1.64, "bond_order": 0.79, "charge": -0.96, "hydrogen_bonds_accepted": 0}, {"atoms": "Si2–O4", "group": "O(Sb)", "length_ang": 1.639, "bond_order": 0.78, "charge": -1.0, "hydrogen_bonds_accepted": 1}, {"atoms": "Si2–H11", "group": "H", "length_ang": 1.484, "bond_order": 0.86, "charge": -0.22}, {"atoms": "Si2–H12", "group": "H", "length_ang": 1.483, "bond_order": 0.87, "charge": -0.21}]}], "barrier": {"at_25_C_kJ_per_mol": {"ωB97M-V": 85.5, "PBE0-D3(BJ)": 81.1, "r²SCAN-D4": 68.5, "LC-ωPBE-D3(BJ)": 113.1, "ωB97M-V in C-PCM": 68.7}, "range_over_the_methods_kJ_per_mol": 44.6, "that_range_as_percent_of_ωB97M-V's_barrier": 52, "by_ωB97M-V_it_runs": "from the separate reactants to saddle 3", "its_parts_by_ωB97M-V_kJ_per_mol": {"energy_in_a_vacuum": -29.6, "the_continuum": 49.6, "zero_point_energy": 2.4, "thermal_enthalpy": -5.0, "minus_T_times_entropy": 68.1}, "the_same_rise_by_the_structures'_B3LYP-D4_kJ_per_mol": 80.9}, "rates": [{"celsius": 25, "barrier_by_ωB97M-V_kJ_per_mol": 85.5, "log10_of_the_rate_per_second_with_1_mol_per_L_of_etchant_with_its_parts_together": {"ωB97M-V": -2.2, "PBE0-D3(BJ)": -1.4, "r²SCAN-D4": 0.8, "LC-ωPBE-D3(BJ)": -7.0, "ωB97M-V in C-PCM": 0.8}}, {"celsius": 80, "barrier_by_ωB97M-V_kJ_per_mol": 97.7, "log10_of_the_rate_per_second_with_1_mol_per_L_of_etchant_with_its_parts_together": {"ωB97M-V": -1.6, "PBE0-D3(BJ)": -0.9, "r²SCAN-D4": 1.0, "LC-ωPBE-D3(BJ)": -5.7, "ωB97M-V in C-PCM": 0.9}}], "another_path": {"mechanism": "oxidation in several steps", "points": ["the reactants' complex", "saddle 1", "intermediate 1", {"point": "saddle 4", "what": "Between the two ends of its descents, Sb3–O4 forms, Si2–Sb3 breaks, O4–O5 breaks, H15 moves from O7 to O5, H19 moves from O8 to O7 and H20 moves from F6 to O8.", "unstable_mode_per_cm": "470i", "that_mode_mostly_changes": ["O4–O5", "Sb3–O4"], "free_energy_at_25_C_kJ_per_mol": {"ωB97M-V": 95.0, "PBE0-D3(BJ)": 79.1, "r²SCAN-D4": 44.3, "LC-ωPBE-D3(BJ)": 120.2, "ωB97M-V in C-PCM": 76.6}, "energy_without_thermal_terms_by_ωB97M-V_kJ_per_mol": 17.5, "centre": "Si2", "centre's_charge": 1.06, "centre's_neighbours": [{"atoms": "Si2–Sb3", "group": "SbH₂, which leaves", "length_ang": 2.761, "bond_order": 0.67, "charge": 0.04}, {"atoms": "Si2–O1", "group": "OH", "length_ang": 1.709, "bond_order": 0.65, "charge": -0.89, "hydrogen_bonds_accepted": 1, "angle_from_the_leaving_atom": 130}, {"atoms": "Si2–O4", "group": "O(O)", "length_ang": 1.751, "bond_order": 0.55, "charge": -0.59, "hydrogen_bonds_accepted": 1, "angle_from_the_leaving_atom": 75}, {"atoms": "Si2–H11", "group": "H", "length_ang": 1.493, "bond_order": 0.85, "charge": -0.23, "angle_from_the_leaving_atom": 118}, {"atoms": "Si2–H12", "group": "H", "length_ang": 1.526, "bond_order": 0.79, "charge": -0.26, "angle_from_the_leaving_atom": 82}], "other_changing_bonds": [{"atoms": "Sb3–O4", "length_ang": 2.857, "bond_order": 0.14}, {"atoms": "O4–O5", "length_ang": 1.631, "bond_order": 0.82}, {"atoms": "F6–H20", "length_ang": 1.045, "bond_order": 0.51}, {"atoms": "O8–H20", "length_ang": 1.346, "bond_order": 0.31}]}, "the products' complex"], "barrier_at_25_C_kJ_per_mol": {"ωB97M-V": 95.0, "PBE0-D3(BJ)": 79.1, "r²SCAN-D4": 58.6, "LC-ωPBE-D3(BJ)": 120.2, "ωB97M-V in C-PCM": 76.6}}, "net_reaction": {"about": "That bond's reaction with the neutral reagent, between separate molecules in the continuum with no explicit water, each at 1 mol/L but for water, which is pure. The path's own products may differ from these, as by taking up water. Against eight measured equilibria, ωB97M-V's net reactions are 28 kJ/mol (109%) too favourable for the four in which HF replaces a borate's OH, and 6 (47%) off on average for the rest.", "smiles": "OO + O[SiH2][SbH2] >> O + O[SiH2][O][SbH2]", "free_energy_at_25_C_kJ_per_mol": {"ωB97M-V": -424.4, "PBE0-D3(BJ)": -401.0, "r²SCAN-D4": -414.3, "LC-ωPBE-D3(BJ)": -417.1, "CCSD(T)": -432.7, "ωB97M-V in C-PCM": -415.2}, "energy_without_thermal_terms_by_ωB97M-V_kJ_per_mol": -439.3}, "other_saddles_or_held_points": {"about": "These are the structures' own B3LYP-D4 energies, with no thermal terms, above the reactants' complex. None is on the paths above.", "list": [{"between": ["the reactants' complex", "the products' complex"], "is_a_saddle": true, "energy_kJ_per_mol": 73.5, "changing_bonds_ang": ["Si–Sb 2.74", "Si–O 1.80", "Sb–O 2.92", "O–O 1.62", "O–H 1.41", "F–H 1.02"]}]}, "starts_in_the_search": 6664, "doubts": ["Some of these results are doubtful; see the notes after them."], "series": ["SiH₂(OH) bound to a dopant, in which what changes is the group that leaves", "SiH₂(OH)–SbH₂ with each etchant"], "structures_ang": {"the separate cluster": ["O -0.702 0.194 1.533", "Si -0.836 0.371 -0.122", "Sb 1.322 -0.188 -1.454", "H -0.374 -0.653 1.872", "H -1.944 -0.478 -0.640", "H -1.207 1.795 -0.306", "H 2.279 0.631 -0.284", "H 1.463 -1.673 -0.599"], "the reactants' complex": ["O -1.408 0.271 -0.106", "Si -1.201 1.891 0.210", "Sb 1.160 2.350 1.207", "O -0.698 -2.510 1.684", "O -1.408 -1.327 2.106", "F 0.419 -0.881 -1.440", "O 1.600 1.135 -2.662", "O -1.109 -3.080 -1.103", "O 1.622 -1.505 0.812", "H -0.702 -0.179 -0.670", "H -2.233 2.234 1.221", "H -1.455 2.689 -1.020", "H 1.740 3.018 -0.267", "H 0.635 3.898 1.743", "H 0.218 -2.161 1.470", "H -1.474 -0.786 1.273", "H 1.714 1.799 -1.965", "H 1.165 0.371 -2.205", "H -0.543 -2.315 -1.356", "H -1.128 -3.009 -0.128", "H 1.845 -0.674 1.259", "H 1.242 -1.230 -0.065"], "saddle 1": ["O 1.663 -2.244 0.882", "Si 1.035 -0.923 -0.068", "Sb -1.402 -1.811 -0.376", "O 0.270 0.801 -2.470", "O 0.360 0.871 -1.031", "F 1.677 2.774 -0.604", "O -2.014 1.850 -0.056", "O -0.361 3.972 0.857", "O 0.015 -2.913 2.995", "H 1.801 -3.070 0.393", "H 1.202 0.090 1.001", "H 1.985 -0.958 -1.207", "H -0.845 -3.335 -0.949", "H -1.598 -1.236 -1.989", "H -0.479 0.185 -2.599", "H 1.079 1.871 -0.823", "H -2.338 1.199 0.585", "H -1.197 1.440 -0.433", "H 0.432 3.649 0.383", "H -1.035 3.292 0.643", "H -0.872 -2.820 2.617", "H 0.620 -2.684 2.248"], "intermediate 1": ["O -0.008 -1.730 0.729", "Si -1.490 -1.227 0.076", "Sb -2.400 -3.834 -0.370", "O -0.677 1.041 1.480", "O -0.909 0.518 0.150", "F -1.353 2.391 -1.246", "O 2.430 -0.726 -0.001", "O 1.864 1.763 1.048", "O 1.185 3.438 -1.079", "H 0.049 -2.689 0.861", "H -2.609 -0.972 1.020", "H -1.662 -0.943 -1.376", "H -1.756 -4.546 1.067", "H -1.027 -4.355 -1.278", "H 0.285 1.313 1.410", "H -1.198 1.551 -0.643", "H 1.546 -1.111 0.217", "H 2.471 -0.726 -0.969", "H 1.703 2.383 0.298", "H 2.163 0.921 0.627", "H 0.249 3.163 -1.188", "H 1.144 4.375 -0.832"], "saddle 2": ["O -0.730 1.267 0.291", "Si -1.698 -0.058 0.132", "Sb -3.757 3.067 0.417", "O -0.465 -1.240 0.007", "O -1.126 -2.528 -0.082", "F 3.330 -2.506 0.008", "O 2.062 1.190 -0.059", "O 1.742 -1.007 -1.908", "O 1.960 -1.108 1.435", "H -1.305 2.077 0.355", "H -2.503 -0.380 1.323", "H -2.483 -0.113 -1.115", "H -3.266 4.272 -0.725", "H -3.257 4.085 1.725", "H 1.046 -1.307 1.137", "H -0.933 -2.791 -1.002", "H 1.103 1.362 0.059", "H 2.086 0.591 -0.835", "H 0.929 -1.139 -1.384", "H 2.388 -1.594 -1.473", "H 2.767 -1.936 0.642", "H 2.110 -0.204 1.052"], "intermediate 2": ["O -1.868 -0.182 -2.302", "Si -1.455 -1.557 -1.533", "Sb -0.856 0.020 2.195", "O 0.550 -2.259 -0.035", "O 0.175 -1.341 -1.094", "F 0.729 2.814 -0.960", "O -1.867 1.968 -0.728", "O 2.733 0.110 1.576", "O 1.929 0.753 -0.927", "H -1.897 0.656 -1.748", "H -1.560 -2.673 -2.492", "H -2.214 -1.807 -0.292", "H -1.732 -1.105 3.171", "H -0.177 0.754 3.605", "H 0.381 -1.697 0.783", "H 1.276 0.027 -1.072", "H -1.869 1.585 0.175", "H -0.964 2.345 -0.818", "H 1.848 -0.193 1.883", "H 3.276 -0.695 1.566", "H 1.264 1.910 -0.931", "H 2.298 0.566 -0.021"], "saddle 3": ["O -2.244 0.100 1.762", "Si -2.310 0.308 0.135", "Sb 0.204 2.587 -1.492", "O -0.956 -0.347 -0.641", "O -1.191 -1.921 -0.296", "F -0.092 1.091 3.026", "O 2.355 -0.643 -1.860", "O 1.418 -1.891 0.517", "O 1.503 0.677 1.312", "H -1.497 0.496 2.268", "H -3.522 -0.399 -0.320", "H -2.368 1.742 -0.219", "H 1.501 2.422 -2.633", "H -0.918 2.006 -2.665", "H 1.505 -0.296 1.097", "H -1.282 -2.248 -1.209", "H 1.812 0.166 -1.800", "H 0.633 0.906 2.274", "H 1.718 -2.655 1.031", "H 0.474 -2.062 0.277", "H 1.149 1.109 0.495", "H 2.109 -1.148 -1.058"], "the products' complex": ["O -2.069 -1.545 0.172", "Si -1.576 -1.225 -1.359", "Sb 1.649 -2.090 -0.864", "O 0.037 -0.965 -1.480", "O 2.504 1.253 0.935", "F -1.554 0.259 1.870", "O 0.873 -0.410 2.500", "O -1.370 2.423 0.462", "O 0.733 1.704 -1.193", "H -1.895 -0.832 0.868", "H -2.218 0.008 -1.879", "H -1.979 -2.406 -2.160", "H 2.698 -1.152 -1.851", "H 1.436 -3.237 -2.136", "H 0.510 0.762 -1.370", "H 1.945 0.676 1.504", "H -0.067 -0.164 2.268", "H 1.012 -1.275 2.084", "H -1.133 3.143 1.065", "H -1.450 1.611 1.041", "H 1.931 1.442 0.157", "H -0.016 2.022 -0.635"], "saddle 4": ["O -1.981 -1.134 0.825", "Si -0.659 -2.057 0.257", "Sb 1.934 -2.177 1.195", "O 0.153 -0.687 -0.471", "O -0.741 0.188 -1.518", "F -0.019 2.733 1.792", "O 1.100 2.087 -2.211", "O 1.490 1.476 0.428", "O -2.191 1.542 0.486", "H -2.551 -1.609 1.446", "H -0.984 -2.801 -0.996", "H -0.856 -3.170 1.283", "H 1.919 -3.808 0.634", "H 2.908 -1.697 -0.143", "H 0.432 1.363 -2.091", "H -1.249 0.745 -0.881", "H 1.771 1.720 -2.806", "H 1.026 0.616 0.241", "H 1.529 1.883 -0.473", "H 0.657 2.200 1.199", "H -1.506 1.989 1.020", "H -2.183 0.601 0.785"]}, "notes_on_the_results": {"doubts": ["For the reactants' complex: a further imaginary mode of 104i cm⁻¹ remained, though it was pushed along that mode and relaxed again.", "For saddle 2: the surface is so flat that the vibrations don't confirm it as a saddle."]}, "run_times": ["search by a learned potential (OrbMol-v2) plus a model of solvation, 2 runs (14 to 22 atoms): 355 to 1,387 s each on 16 vCPUs (AMD EPYC).", "convergence of saddles, with the descents to their ends, by B3LYP-D4 in C-PCM water, in PySCF, 5 runs (22 atoms): 483 to 808 s each on 8 vCPUs (AMD EPYC, Intel Xeon).", "relaxation of the lowest candidates by B3LYP-D4 in C-PCM water, in PySCF, 5 runs (22 atoms): 106 to 501 s each on 8 vCPUs (AMD EPYC, Intel Xeon).", "vibrations by B3LYP-D4 in C-PCM water, in PySCF, 8 runs (22 atoms): 359 to 535 s each on 16 vCPUs (AMD EPYC, Intel Xeon).", "def2-TZVPD single points in PySCF, in four functionals in SMD water, and in ωB97M-V also in C-PCM and a vacuum, 14 runs (3 to 22 atoms): 18 to 715 s each on 4 vCPUs (AMD EPYC, Intel Xeon).", "search by a learned potential (OrbMol-v2) plus a model of solvation, 4 runs (3 to 9 atoms): 10 to 190 s each on 4 vCPUs (AMD EPYC).", "relaxation of the lowest candidates by B3LYP-D4 in C-PCM water, in PySCF, 5 runs (3 to 14 atoms): 17 to 152 s each on 4 vCPUs (AMD EPYC).", "vibrations by B3LYP-D4 in C-PCM water, in PySCF, 5 runs (3 to 14 atoms): 7 to 247 s each on 4 vCPUs (AMD EPYC)."]}